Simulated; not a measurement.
{"formula": "La2Pd3AgSb4", "space_group": "P-4m2", "property": "electric field gradients and quadrupole couplings", "method": {"name": "r²SCAN", "program": "our DFT code", "known_error": "In our tests on 74 crystals, 83 quadrupole couplings of various elements lay typically 10% from the measured ones, and within 25% four times in five, though small ones can be far off."}, "notes": ["The gradients are for atoms at rest. Vzz is the tensor's principal value of largest size. A coupling is the size of eQVzz/h, for the isotope's tabulated quadrupole moment Q (Stone, IAEA, INDC(NDS)-0833, 2021). A site's number counts its element's sites in the structure's order.", "Spin–orbit coupling is left out, which can move the gradients at and beside Sb. In our tests it moved some heavy elements' by next to nothing, and Bi's in Bi₂Se₃ by over half."], "caution": "Some of these results are doubtful; see the notes after them.", "values": {"sites": {"La": {"Vzz_1e21_V_per_m2": 2.23, "asymmetry": 0.61, "isotope": "139La", "quadrupole_coupling_size_MHz": 11.1, "highest_NQR_line_MHz": 2.28}, "Pd1": {"Vzz_1e21_V_per_m2": -0.87, "asymmetry": 0.0, "isotope": "105Pd", "quadrupole_coupling_size_MHz": 13.9, "highest_NQR_line_MHz": 4.18}, "Pd2": {"Vzz_1e21_V_per_m2": -1.7, "asymmetry": 0.14, "isotope": "105Pd", "quadrupole_coupling_size_MHz": 27.1, "highest_NQR_line_MHz": 8.11}, "Ag": {"Vzz_1e21_V_per_m2": -1.3, "asymmetry": 0.0}, "Sb1": {"Vzz_1e21_V_per_m2": -20.8, "asymmetry": 0.0, "Vzz_axis": "along c", "isotope": "121Sb", "quadrupole_coupling_size_MHz": 273, "highest_NQR_line_MHz": 82.0}, "Sb2": {"Vzz_1e21_V_per_m2": -20.4, "asymmetry": 0.0, "Vzz_axis": "along c", "isotope": "121Sb", "quadrupole_coupling_size_MHz": 268, "highest_NQR_line_MHz": 80.3}, "Sb3": {"Vzz_1e21_V_per_m2": -2.3, "asymmetry": 0.54, "Vzz_axis": "at right angles to c", "isotope": "121Sb", "quadrupole_coupling_size_MHz": 30.2, "highest_NQR_line_MHz": 8.63}}}, "structure": {"cell": {"a": 4.67, "c": 10.754}, "sites": [["La", "2g", 0, 0.5, 0.2465], ["Pd", "1a", 0, 0, 0], ["Pd", "2g", 0, 0.5, 0.6221], ["Ag", "1b", 0.5, 0.5, 0], ["Sb", "1c", 0.5, 0.5, 0.5], ["Sb", "1d", 0, 0, 0.5], ["Sb", "2g", 0, 0.5, 0.8647]], "relaxed_in": "r²SCAN", "starting_structure": "a calculated one from the Alexandria database"}, "ground_state": {"method": "r²SCAN", "program": "our DFT code", "energy_above_hull_meV_per_atom": 32, "magnetic_order": "none"}, "notes_on_the_results": {"notes": ["By Löwdin's projections, Sb1's p orbital along the axis of Vzz holds 1.30 electrons, and the two across it 1.06 each on average; Sb2's p orbital along the axis of Vzz holds 1.30 electrons, and the two across it 1.06 each on average; Sb3's p orbital along the axis of Vzz holds 1.27 electrons, and the two across it 1.27 each on average. These counts move charge from anions to cations, so they compare only between sites with like neighbours, and to about 0.03 electron. In our tests such counts followed large changes of a gradient, but not always those of about 10%.", "The gradient at Pd1 and Pd2 is what is left of large parts that cancel. In our repeats of gradients over 0.3 × 10²¹ V/m² that passed our other checks, our DFT code's and VASP's sizes differed by over a quarter at 3 of 36 sites of Pd and 12 of 55 of Pt.", "At La, Pd1, Pd2 and Ag, a coarser mesh of k-points may change the gradient by up to a quarter, or by 0.04 × 10²¹ V/m² where it is small."]}, "run_times": {"this_property": ["Our DFT code, r²SCAN single point with electric field gradients (10 atoms, 1,620 k-points): 33 s on 16 vCPUs (AMD EPYC).", "Our DFT code, r²SCAN single point with electric field gradients (10 atoms, 784 k-points): 65 s on 4 vCPUs (AMD EPYC).", "Our DFT code, r²SCAN single point (10 atoms, 384 k-points): 51 s on 4 vCPUs (AMD EPYC).", "Together these used 17 vCPU-minutes."]}}